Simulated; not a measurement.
{"property": "XPS core-level shifts at a defect", "host": "wurtzite GaN", "formula": "GaN", "space_group": "P6_3mc", "defect": "O on a site of N next to an interstitial F", "symbol": "O_N–F_i(0)", "charge": 0, "series": ["Core-level shifts of O in wurtzite GaN", "Core-level shifts of F in wurtzite GaN", "Core-level shifts of the host's atoms around a guest on a site of N next to an interstitial F in wurtzite GaN"], "method": "Every value is calculated by DFT, and not measured, in the plane-wave PAW program VASP 6.6.1. The cell has 156 sites, on a lattice from r²SCAN in our DFT code, with one mean-value k-point, a cutoff of 410 eV, a finer grid for the density than usual and the PAW files F, Ga_d_GW, N and O. The start is the lowest state of this charge in an earlier search of many sites, shapes and spins, in r²SCAN and HSE06. Its relaxation is in the meta-GGA r²SCAN, as a closed shell. That state's bonds, charges and core levels are used to choose at most three atoms, within 5.5 Å of the defect. On that structure, r²SCAN, the screened hybrid HSE06 and the GGA PBEsol give each one's binding energy as the difference of two total energies (ΔSCF), without and with a whole core hole. Its electron leaves the cell, the valence electrons relax, and the atoms and the other core electrons are held. The hole has no spin, and there is no spin–orbit coupling. Such an energy holds a constant of the PAW file, so only its shift is given, from a reference in the same supercell. Our own code aligns each cell with the perfect one by its far atoms' core levels, and takes out the potential of a charged defect's images, as Kumagai and Oba's point charges (Phys. Rev. B 89, 195205) in the crystal's calculated static permittivity. Bader charges are from critic2, with the smooth valence density summed in the whole density's basins, so they can differ from all-electron ones. The warm-ups start from neutral atoms' density, which in a charged cell draws a harmless warning from VASP's mixer (BRMIX).", "definitions": "A positive shift is to a higher binding energy. It's that between two peaks of one sample, with one Fermi level, in the limit of few defects. A defect that moves the Fermi level also moves all the peaks together, which isn't counted. A charged defect's own potential is counted, with no screening by free carriers or by a nearby defect of the other sign. The initial-state part is from the Kohn–Sham core level in the ground state, and the screening part is the rest, which is negative where the electrons screen the hole better than at the reference. The final state is the one that an SCF with a closed shell reached, and there are no satellites, widths or intensities. Few atoms lie beside a dilute defect, so a shift doesn't show that its peak could be seen. A small v is a vacancy.", "lab_check": "This method missed its lab check, whose mark was a mean miss of 25%. On 36 shifts of a host's atom with one or two known bonds changed, r²SCAN's mean miss was 0.63 eV, or 56% of the measured shifts' mean size (59% in HSE06 and 52% in PBEsol). Of the 34 that were measured at 0.3 eV or more, it gave 33 the right sign and 1 almost no shift, but it gave the smaller shift of Si–H in silicon the wrong sign. All are lines of O, C, Si, Ge or As, so no metal's line was checked, and none was measured at a lone defect in a bulk crystal. They are of the same bond at a surface, at an interface or in a film, where its strain, screening and charge differ. Our shift was too large in 13 of the 14 where our defect was charged (mostly O–H), and too small in 15 of the 22 where it was neutral. On 6 shifts between two forms of a guest, mostly in heavily doped or implanted samples, r²SCAN's mean miss was 2.55 eV (89%), with every sign right. Most of that miss is from two shifts in SiO₂ between forms of opposite charge, which it made about 2.5 times too large.", "known_error": "In our tests in r²SCAN, a cell about twice as large moved 35 shifts at 16 charged defects by a mean 0.02 eV (1.5% of their mean size) and at most 0.08, and 12 shifts at 6 neutral ones by a mean 0.04 eV (6%) and at most 0.15, at a deep defect in silicon. A cutoff of 600 eV with harder PAW files for the light elements moved 20 shifts by a mean 0.01 eV (0.7%). Like atoms' core levels in the perfect cells differ by up to 0.04 eV, and mostly by under 0.01, so a shift of under 0.1 eV means little. Searching 61 defects again, with three times the random moves, found a lower state at 7 of their 183 stable charges (4%).", "lines": [{"line": "O 1s", "atom": "O1", "which": "the defect's own O", "neighbours_in_r²SCAN": "3 Ga at 1.86 to 1.96 Å and 1 F at 2.22 Å", "Bader_charge_in_r²SCAN_e": -1.31, "against": "the line of O_N(+1) in the same crystal", "shift_eV": {"r²SCAN": -1.5, "HSE06": -1.52, "PBEsol": -1.43}, "agreement_between_methods": "The three methods agree on the sign. They span 0.09 eV, or 6% of their mean size.", "parts_in_r²SCAN_eV": {"initial_state": -1.72, "screening": 0.22}, "alignment_and_images_included_in_r²SCAN_eV": -0.3, "reference_sites_in_r²SCAN": [{"neighbours": "4 Ga at 2.03 to 2.04 Å", "Bader_charge_e": -1.32}]}, {"line": "F 1s", "atom": "F2", "which": "the defect's own F", "neighbours_in_r²SCAN": "5 Ga at 1.89 to 2.42 Å, 1 O at 2.22 Å and 4 N at 2.38 to 2.45 Å", "Bader_charge_in_r²SCAN_e": -0.83, "against": "the line of F_N(+2) in the same crystal", "shift_eV": {"r²SCAN": -2.86, "HSE06": -2.96, "PBEsol": -2.68}, "agreement_between_methods": "The three methods agree on the sign. They span 0.28 eV, or 10% of their mean size.", "parts_in_r²SCAN_eV": {"initial_state": -3.31, "screening": 0.45}, "alignment_and_images_included_in_r²SCAN_eV": -0.62, "reference_sites_in_r²SCAN": [{"neighbours": "4 Ga at 2.19 to 2.28 Å", "Bader_charge_e": -0.83}]}, {"line": "Ga 2p", "atom": "Ga4", "which": "the Ga whose bonds the defect changes most, or one of several such, which is on or near a site of its own, 1.9 Å from the nearest part of the defect", "neighbours_in_r²SCAN": "1 F at 1.89 Å and 3 N at 1.91 to 1.93 Å", "Bader_charge_in_r²SCAN_e": 1.68, "against": "the line of Ga in the perfect crystal", "shift_eV": {"r²SCAN": 0.55, "HSE06": 0.58, "PBEsol": 0.48}, "agreement_between_methods": "The three methods agree on the sign. They span 0.10 eV, or 19% of their mean size.", "parts_in_r²SCAN_eV": {"initial_state": 0.43, "screening": 0.12}, "alignment_and_images_included_in_r²SCAN_eV": 0.04, "reference_sites_in_r²SCAN": [{"neighbours": "4 N at 1.95 Å", "Bader_charge_e": 1.61}]}], "structure_in_r²SCAN": {"shape": "One O lies 0.47 Å from a 4-fold site of N, with 3 Ga at 1.86 to 1.96 Å and 1 F at 2.22 Å. One F lies between the sites, with 5 Ga at 1.89 to 2.42 Å, 1 O at 2.22 Å and 4 N at 2.38 to 2.45 Å. Those two atoms are 2.21 Å apart.", "largest_force_eV_per_Å": 0.04, "triplet_above_the_closed_shell_at_this_structure_and_k_point_eV": 3.14, "nearest_and_most_shifted_atoms": {"columns": "atom, x, y and z (Å from the defect's middle), Bader charge (e), and initial-state shift (eV; F 1s, Ga 2p, N 1s and O 1s) from its own site in the perfect crystal, or for one of the defect's own atoms from its reference", "rows": ["O1 -0.711 0.410 0.744 -1.31 -1.72", "F2 0.711 -0.410 -0.744 -0.83 -3.31", "Ga3 -2.297 1.324 1.048 +1.68 +0.05", "Ga4 -0.518 0.298 -1.998 +1.68 +0.43", "Ga5 1.046 1.247 0.983 +1.69 +0.25", "Ga6 -0.556 -1.532 0.978 +1.69 +0.25", "Ga7 0.991 -2.394 -1.633 +1.67 -0.10", "Ga8 2.574 0.338 -1.631 +1.67 -0.10", "N9 1.022 -2.497 0.352 -1.58 -0.19", "N10 2.674 0.366 0.356 -1.58 -0.18", "N11 1.055 1.335 -2.423 -1.61 -0.27", "N12 -0.632 -1.581 -2.426 -1.61 -0.26", "N13 2.609 -1.506 -2.297 -1.61 -0.18", "Ga14 2.610 -1.506 0.943 +1.61 -0.01", "Ga15 -0.597 0.343 3.517 +1.63 +0.01", "N16 -2.223 1.281 2.974 -1.62 -0.10", "N17 -2.154 1.244 -2.286 -1.60 +0.33"]}, "references": {"F_N(+2)": "One F lies on a 4-fold site of N, with 4 Ga at 2.19 to 2.28 Å.", "O_N(+1)": "One O lies on a 4-fold site of N, with 4 Ga at 2.03 to 2.04 Å."}, "primitive_cell_Å": ["3.1839 0.0000 0.0000", "-1.5920 2.7574 0.0000", "0.0000 0.0000 5.1846"], "supercell_matrix": [[3, -1, 1], [-2, -3, 2], [1, -2, -2]], "nearest_image_Å": 12.6}, "run_times": ["r²SCAN relaxation in VASP, with core levels and a triplet's single point, 3 runs (156 to 157 atoms): 1,129 to 2,123 s each on 16 vCPUs (AMD EPYC, Intel Xeon).", "r²SCAN relaxation of the perfect cell in VASP, with core levels (156 atoms): 701 s on 16 vCPUs (AMD EPYC).", "r²SCAN single point in VASP, and its Bader charges in critic2, 4 runs (156 to 157 atoms): 605 to 937 s each on 16 vCPUs (AMD EPYC).", "r²SCAN single points without a core hole and with each, in VASP, from a semilocal warm-up, 5 runs (156 to 157 atoms): 970 to 1,776 s each on 16 vCPUs (AMD EPYC, Intel Xeon).", "HSE06 single point without a core hole, in VASP, from a semilocal warm-up, 4 runs (156 to 157 atoms): 1,961 to 3,532 s each on 16 vCPUs (AMD EPYC, Intel Xeon).", "HSE06 single point with a core hole, in VASP, from a semilocal warm-up, 7 runs (156 to 157 atoms): 1,786 to 3,754 s each on 16 vCPUs (AMD EPYC, Intel Xeon).", "PBEsol single points without a core hole and with each, in VASP, from a semilocal warm-up, 5 runs (156 to 157 atoms): 486 to 1,175 s each on 16 vCPUs (AMD EPYC).", "PBEsol single point without a core hole, in VASP, from a semilocal warm-up (156 atoms): 181 s on 16 vCPUs (Intel Xeon)."]}